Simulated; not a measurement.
{"formula": "LiMgAsO4", "space_group": "Pnma", "property": "surface energy and band edges", "of": {"face": "(1 0 0)", "termination": "Mg, with 2 O at 0.58 Å beneath it as cut"}, "method": {"name": "r²SCAN on a slab, with HSE06 for the band edges that are marked so", "program": "dft", "known_error": "In our tests on ten faces, ionisation energies were on average 0.4 eV off in HSE06 and 0.8 in r²SCAN, and up to 1.1 and 1.7 too low (MgO), and seven faces' affinities 0.3 and 0.4 eV off on average, and up to 0.9 and 1.2; the surface energy is untested."}, "notes": ["The band edges are the crystal's own, and leave out the face's states in the gap.", "The cut breaks 20.7 Mg–O (2.12 to 2.19 Å) bonds per nm², for the two new faces together.", "The slab is bare and stoichiometric. A learned potential (PET-OMat) chose its cut and starting positions, from which r²SCAN relaxed it, with its middle held. A reconstruction may have been missed.", "The remaining notes are on the crystal's structure and ground state.", "The gap in r²SCAN is typically 20 to 30% too narrow, by our tests."], "structure": {"cell": {"a": 10.404, "b": 5.958, "c": 4.866}, "sites": [["Li", "4a", 0, 0, 0], ["Mg", "4c", 0.2257, 0.25, 0.4921], ["As", "4c", 0.4063, 0.25, 0.9325], ["O", "4c", 0.0555, 0.25, 0.7046], ["O", "4c", 0.4026, 0.25, 0.2766], ["O", "8d", 0.1701, 0.531, 0.2773]], "relaxed_in": "r²SCAN", "starting_structure": "a calculated one from the Materials Project", "slab": {"atoms": 56, "thickness_A": 20.8, "surface_cell": {"a": 4.87, "b": 5.96, "gamma": 90.0}}}, "values": {"surface_energy_J_per_m2": 1.23, "ionisation_energy_eV": 6.39, "electron_affinity_eV": 1.81, "ionisation_energy_hse06_eV": 7.23, "electron_affinity_hse06_eV": 1.44, "gap_at_face_eV": 4.15, "filled_surface_states_above_valence_top_eV": 0.43, "tensile_surface_stress_averaged_over_directions_N_per_m": -1.4, "outer_atoms_move_out_from_slab_middle_A": {"Mg": -0.4}}, "ground_state": {"method": "r²SCAN", "program": "dft", "energy_above_hull_meV_per_atom": 3, "magnetic_order": "none"}, "run_times": {"this_property": ["The learned potential PET-OMat, first guess at the structure, which DFT may not use (28 atoms): 7 s on 4 vCPUs (Intel Xeon).", "The learned potential PET-OMat, screening and relaxations of candidate slabs, 4 runs: from 2.8 min (at most 128 atoms, 1 face) to 10 min (at most 128 atoms, 12 faces) on 16 vCPUs, summing to 22 min.", "r²SCAN single point, 12 runs: from 7 s (56 atoms, 30 k-points) to 2.3 min (168 atoms, 6 k-points, cell with vacuum) on 16 vCPUs, summing to 9.2 min.", "r²SCAN single point, 5 runs (28 atoms): from 16 s (50 k-points) to 33 s (20 k-points, cell with vacuum) on 4 vCPUs (Intel Xeon), summing to 1.9 min.", "r²SCAN relaxation in a fixed cell, 8 runs (cell with vacuum): from 7 s (28 atoms, 12 k-points, 5 steps) to 2.9 min (168 atoms, 4 k-points, 6 steps) on 16 vCPUs, summing to 9.7 min.", "r²SCAN single point with band energies, 4 runs (cell with vacuum): from 51 s (56 atoms, 20 k-points, bands at 28 k-points) to 4.4 min (168 atoms, 6 k-points, bands at 12 k-points) on 16 vCPUs, summing to 8.8 min.", "r²SCAN single point with band energies, 2 runs (28 atoms, bands at 1 k-point): 7 s (16 k-points) and 15 s (30 k-points) on 4 vCPUs.", "HSE06 single point, 5 runs: from 21 s (28 atoms, 16 k-points) to 10 min (112 atoms, 4 k-points, cell with vacuum) on 16 vCPUs, summing to 14 min.", "Together these used 17 vCPU-hours.", "These runs were for 4 cuts of its faces together."]}}